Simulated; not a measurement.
{"formula": "Ni2HfSnO6", "space_group": "R3", "property": "relaxed structure and formation energy", "method": {"name": "r²SCAN+U (U = 2.4 eV on Ni)", "program": "dft", "known_error": "On oxides and halides with a U in our tests, it missed measured formation enthalpies by 0.03 eV per atom and volumes by 1% on average. Its competing phases and elements may have used any of our builds. Put on one zero, their energies agreed within 0.13 meV per atom in nine of ten, but about one magnetic run in fifty ended in another state."}, "notes": ["A learned potential took the relaxation's first steps, and DFT finished it. No distortion of lower symmetry was looked for, except any that an order of spins or orbitals brings, so the crystal may be unstable against one.", "The values with spin–orbit coupling rest on a further run, with no atom moved and the spins started along c. All the others leave it out.", "The hull is built from a list of measured and predicted phases of these elements, in the same method. Most of those were relaxed by a learned potential and then loosely by DFT, which in a few left the potential's cell as it was.", "The energies of the metals with a U, and of O₂, F₂ and Cl₂, each have a shift that is fitted to measured formation enthalpies.", "A label such as Ni1 counts that element's sites, in the structure's order.", "Our list of phases has no other structure of this formula, so none was compared.", "In our tests on oxides of divalent Mn or Ni, the gap in r²SCAN with a U was mostly too narrow, by up to 1.8 eV.", "r²SCAN+U can choose the wrong magnetic order, or give one to a crystal that really has none."], "values": {"formation_energy_eV_per_atom": -2.21, "energy_above_hull_meV_per_atom": 44, "band_gap_eV": 3.57, "gap_is_direct": false, "least_direct_gap_eV": 3.64, "density_g_per_cm3": 7.61, "volume_Å3_per_atom": 11.14, "magnetic_order": "ferrimagnetic", "kind_of_order_is_decided_in_this_method": true, "net_moment_μB_per_formula_unit": 0.0, "formation_energy_with_spin_orbit_eV_per_atom": -2.206, "band_gap_with_spin_orbit_eV": 3.57, "dimensions_of_bonding": 3, "is_polar": true, "nearest_neighbours_Å": {"Hf–O": 2.03, "Sn–O": 2.03, "Ni–O": 2.05}, "neighbours": {"Ni1": "6 O (3 at 2.05 and 3 at 2.13 Å) [NiO₆ octahedron, angles 80 to 101°]", "Ni2": "6 O (3 at 2.05 and 3 at 2.16 Å) [NiO₆ octahedron, angles 79 to 102°]", "Hf": "6 O (3 at 2.03 and 3 at 2.16 Å) [HfO₆ octahedron, angles 79 to 101°]", "Sn": "6 O (3 at 2.03 and 3 at 2.12 Å) [SnO₆ octahedron, angles 80 to 101°]", "O1": "1 Hf at 2.03 Å, 2 Ni at 2.05 and 2.16 Å and 1 Sn at 2.12 Å", "O2": "1 Sn at 2.03 Å, 2 Ni at 2.05 and 2.13 Å and 1 Hf at 2.16 Å"}, "shortest_distances_of_other_pairs_Å": {"Ni–Hf": 2.89, "Ni–Sn": 2.89, "Ni–Ni": 3.8, "Hf–Sn": 3.81}, "lowest_mixture_of_other_formulas": [{"formula": "NiO", "space_group": "Fm-3m", "share_of_atoms": 0.4, "formation_energy_eV_per_atom": -1.234, "structure_is_from": "the Materials Project"}, {"formula": "HfO2", "space_group": "P2_1/c", "share_of_atoms": 0.3, "formation_energy_eV_per_atom": -3.9, "structure_is_from": "the Materials Project"}, {"formula": "SnO2", "space_group": "P4_2/mnm", "share_of_atoms": 0.3, "formation_energy_eV_per_atom": -1.968, "structure_is_from": "the Materials Project"}], "energy_above_that_mixture_meV_per_atom": 44}, "structure": {"cell": {"a": 5.216, "c": 14.177}, "sites": [["Ni", "3a", 0, 0, 0], ["Ni", "3a", 0, 0, 0.4973], ["Hf", "3a", 0, 0, 0.2036], ["Sn", "3a", 0, 0, 0.7012], ["O", "9b", 0.032, 0.6687, 0.2679], ["O", "9b", 0.0318, 0.3608, 0.7666]], "relaxed_in": "r²SCAN+U (U = 2.4 eV on Ni)", "before_relaxation": {"source": "a calculated one from the Alexandria database", "space_group": "R3", "cell": {"a": 5.266, "c": 14.283}, "sites": [["Ni", "3a", 0, 0, 0], ["Ni", "3a", 0, 0, 0.4975], ["Hf", "3a", 0, 0, 0.2043], ["Sn", "3a", 0, 0, 0.7025], ["O", "9b", 0.032, 0.6714, 0.269], ["O", "9b", 0.0336, 0.362, 0.7685]]}}, "notes_on_the_results": {"notes": ["Through its 6 O, Ni1 shares a face with 1 Hf, edges with 3 Sn, and corners with 6 Ni (Ni–O–Ni 131 to 132°) and 3 Hf. Through its 6 O, Ni2 shares a face with 1 Sn, edges with 3 Hf, and corners with 6 Ni (Ni–O–Ni 131 to 132°) and 3 Sn. Through its 6 O, Hf shares a face with 1 Ni, edges with 3 Ni, and corners with 3 Ni and 6 Sn. Through its 6 O, Sn shares a face with 1 Ni, edges with 3 Ni, and corners with 3 Ni and 6 Hf.", "The formation energy is relative to Ni's fitted energy, hcp Hf, grey Sn and O₂'s fitted energy.", "Its opposed Ni moments are equal, as in an antiferromagnet, and it counts as ferrimagnetic only because no symmetry relates their sites.", "Occupations of the d shells' natural orbitals, out of 1 for each spin, with U = 2.4 eV on Ni: Ni1, majority 1.00 × 2, 0.99 × 3 and minority 1.00 × 2, 0.99, 0.15 × 2; Ni2, majority 1.00 × 5 and minority 0.99 × 3, 0.15 × 2.", "The band gap runs from the top of the valence bands at a point near k = (0.38, 0.17, 0.62) in the spin of the positive moments to the bottom of the conduction bands at Γ in the other. The least direct gap within one spin lies at Γ. Here k is in the reciprocal axes of the conventional cell."]}, "run_times": {"relaxation_and_ground_state": ["The learned potential PET-OMat, first guess at the structure, which DFT may not use (10 atoms): 13 s on 4 vCPUs (AMD EPYC).", "r²SCAN+U single point, 10 runs: from 7 s (10 atoms, 98 k-points, light settings) to 34 s (10 atoms, 7×7×7 k-mesh, spin-polarised) on 4 vCPUs (AMD EPYC), summing to 2.6 min.", "r²SCAN+U single point, 4 runs (20 atoms, spin-polarised, light settings): from 14 s (54 k-points) to 23 s (64 k-points) on 16 vCPUs (AMD EPYC), summing to 71 s.", "r²SCAN+U relaxation, 2 runs (10 atoms, 98 k-points, spin-polarised): 10 s (6 steps) and 10 s (5 steps) on 16 vCPUs (AMD EPYC).", "r²SCAN+U single point with band energies, 2 runs (10 atoms, 7×7×7 k-mesh, spin-polarised): 13 s (bands at 18 k-points) and 16 s (bands at 92 k-points) on 16 vCPUs (AMD EPYC).", "r²SCAN+U single point with band energies (10 atoms, 4×4×4 k-mesh, bands at 14 k-points, spin-polarised): 16 s on 4 vCPUs (AMD EPYC).", "r²SCAN+U+SOC single point with band energies (10 atoms, 4×4×4 k-mesh, bands at 14 k-points): 34 s on 4 vCPUs (AMD EPYC).", "Together these used 47 vCPU-minutes."]}}